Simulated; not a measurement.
{"formula": "Ag2BeGeS4", "space_group": "I-4", "property": "point defect", "of": {"defect": "S on Ge's site"}, "method": {"name": "r²SCAN supercell at one k-point, searched from several starting structures in PBEsol, corrected for its size, and set against HSE06's band edges", "program": "VASP 6.6.1, with our DFT code for the band edges and the permittivity, and pydefect 0.10.1 for the correction", "known_error": "This sort of defect wasn't checked systematically, but donors' levels deeper than 0.1 eV were 0.4 eV from measured ones on average, and anion vacancies' 0.6 eV; formation energies were 0.5 eV off for Schottky and Frenkel pairs, nearly all in halides, and a like calculation of neutral oxygen vacancies was 0.8 eV off."}, "notes": ["Charges from +2 to −2 were calculated, in a supercell of 48 atoms whose images lie 10.2 Å apart. There, at one mean-value k-point, away from Γ, VASP relaxed 16 defect structures with PBEsol, and then, with r²SCAN, the best at each charge that the defect held. A relaxation stops, often at its first step in the second functional, once it is predicted to gain under 4 meV more in the first or 8 meV in the second, and that gain is counted. One that runs out of steps may have up to 50 meV left. The size correction (after Kumagai and Oba) uses a static permittivity of 8.9 to 9.1 by axis.", "The remaining notes are on the crystal's structure and ground state.", "r²SCAN puts Cu's and Ag's filled d levels too high, so such a compound's gap is typically 0.6 to 1.1 eV too narrow, and can close."], "caution": "Some of these results are doubtful; see the notes after them.", "structure": {"cell": {"a": 5.67, "c": 9.837}, "sites": [["Ag", "2a", 0, 0, 0], ["Ag", "2c", 0, 0.5, 0.25], ["Be", "2b", 0, 0, 0.5], ["Ge", "2d", 0, 0.5, 0.75], ["S", "8g", 0.194, 0.2426, 0.6193]], "relaxed_in": "r²SCAN", "starting_structure": "a calculated one, made by putting other elements into a structure from the Materials Project or the Crystallography Open Database and relaxing it with the learned potential PET-OMat"}, "values": {"host_band_gap_eV": 2.66, "stable_charges": [2, 1, 0, -1, -2], "transition_levels": [{"charges": "+2/+1", "above_valence_band_eV": 0.17, "below_conduction_band_eV": 2.49}, {"charges": "+1/0", "above_valence_band_eV": 0.96, "below_conduction_band_eV": 1.7}, {"charges": "0/-1", "above_valence_band_eV": 1.31, "below_conduction_band_eV": 1.35}, {"charges": "-1/-2", "above_valence_band_eV": 1.9, "below_conduction_band_eV": 0.75}], "formation_energy_with_fermi_level_at_valence_band_top_eV": {"+2": 1.48, "+1": 1.65, "0": 2.61, "-1": 3.92, "-2": 5.82}, "formation_energy_with_fermi_level_in_mid_gap_eV": 2.59, "growth_for_these_energies": {"favours_the_defect": "most", "chemical_potentials_from_elements_at_0_K_eV": {"S": 0.0, "Ge": -1.31}, "in_equilibrium_with": ["elemental S", "solid BeS from the Materials Project", "solid Ag₈GeS₆ from the Materials Project"]}, "opposite_growth": {"chemical_potentials_from_elements_at_0_K_eV": {"S": -0.61, "Ge": 0.0}, "in_equilibrium_with": ["elemental Ag", "elemental Ge", "solid BeS from the Materials Project"], "adds_to_formation_energy_eV": 1.91}, "unpaired_electrons": {"+2": 0, "+1": 1, "0": 0, "-1": 1, "-2": 0}, "capture_of_a_carrier": {"charge_before": 0, "captures": "electron", "zero_phonon_line_eV": 1.35, "relaxation_energy_eV": 1.04, "mean_phonon_energy_meV": 27, "huang_rhys_factor": null, "classical_barrier_to_nonradiative_capture_eV": 0.02, "emission_peak_if_radiative_eV": null, "emission_width_at_300_K_eV": null}}, "ground_state": {"method": "r²SCAN", "program": "our DFT code", "energy_above_hull_meV_per_atom": 0, "magnetic_order": "none"}, "notes_on_the_results": {"notes": ["Aligned by the mean electrostatic potential, HSE06's valence-band top lies 0.50 eV below r²SCAN's, and its conduction-band bottom 0.20 eV above r²SCAN's, whose gap is 1.96 eV with the supercell's settings. Unless it is said below, a deep level stays put while those edges move, so its depth changes by that edge's shift.", "At a charge of +2, it has 4 S at 2.08 to 2.32 Å, where Ge had 4 S at 2.23 Å. At a charge of +1, with one unpaired electron and 52% of the atoms' spin on one S, it has 3 S at 2.07 to 2.21 Å, where Ge had 4 S at 2.23 Å (of which 1 S is now 2.83 Å away). At a charge of 0, it has 4 S at 2.24 to 2.40 Å, where Ge had 4 S at 2.23 Å. At a charge of −1, with one unpaired electron and 50% of the atoms' spin on two S, it has 2 S at 2.10 to 2.17 Å, where Ge had 4 S at 2.23 Å (of which 2 S are now 2.62 to 3.11 Å away), and lies 1.0 Å off the site. At a charge of −2, it has 2 S at 2.11 to 2.22 Å, where Ge had 4 S at 2.23 Å (of which 2 S are now 2.64 to 3.18 Å away), and lies 0.9 Å off the site.", "At a charge of 0 the defect can capture an electron from the conduction-band bottom, which frees 1.35 eV. The atoms then move, by 10.5 amu^½ Å in mass-weighted distance, and give 1.04 eV to phonons, so the emission peaks at 0.31 eV. Of that relaxation, 0.06 eV is the correction for the cell's size, mostly for the ions' polarisation beyond it. The motion and its forces are only those within the cell. By the forces that set off that motion, the phonons' mean energy is 27 meV, and so the Huang–Rhys factor is 38. That makes the band 0.40 eV wide at half its height in the cold, and 0.57 eV at 300 K. The two states' parabolas cross 0.02 eV up, which is the classical barrier to capture without light. Any error in HSE06's gap passes into these energies. Stiff modes rule the phonons' mean energy, and far softer ones the atoms' motion, so that Huang–Rhys factor can't be trusted. By these energies so much of what the capture frees goes to phonons that it would hardly give light, so its peak and width are only for information. In our tests in GaN, this method's emission peaks were 0.15 to 0.9 eV too low.", "That near the valence-band top, and at so high a charge, (+2/+1) may not lie in the gap at all, given the error of the correction for the cell's size.", "The level (+2/+1) lies inside r²SCAN's own valence band, and would leave the gap if it moved with that edge to HSE06's. Only the nearest neighbours are listed, so longer bonds may be left out. HSE06 often makes so wide a gap too narrow, by a few tenths of an eV or, in the widest, by over 2 eV, so levels may lie further from one edge or both than is given, and one just inside the true gap may be missed. The edges' error also passes into the formation energies of charged states, and of those with a shallow or localised carrier."]}, "run_times": {"this_property": ["Our DFT code, r²SCAN single point (8 atoms, 4×4×4 k-mesh): 5 s on 4 vCPUs (AMD EPYC).", "Our DFT code, HSE06 single point with band energies (8 atoms, 4×4×4 k-mesh, bands at 2 k-points): 28 s on 16 vCPUs (AMD EPYC).", "Our DFT code, r²SCAN single point with band energies (8 atoms, 5×5×5 k-mesh, bands at 4 k-points): 7 s on 4 vCPUs (AMD EPYC).", "Our DFT code, r²SCAN DFPT Γ-point phonons, permittivity and Born charges with their ground state (8 atoms, 5×5×5 k-mesh, further k-points of its own for the field's response): 27 s on 16 vCPUs (AMD EPYC).", "pydefect, finite-size charge corrections, 23 runs: 1 to 4 s each on 4 vCPUs (AMD EPYC), summing to 50 s.", "Its runs, timed or not, include those on the perfect crystal, and any on an element, but not those behind its hull of competing phases."]}}